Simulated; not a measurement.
{"formula": "CoSbS", "space_group": "Pbca", "property": "large polarons", "method": {"name": "r²SCAN, by Fröhlich's model and Feynman's solution of it, from the band masses, the Born charges and the vibrations at Γ", "program": "dft", "known_error": "In our tests on six simple semiconductors and halides, the electrons' coupling lay within 20% of the value that follows from measurements in five (listed by Devreese, arXiv:cond-mat/0004497) and was half of it in CuCl (whose measured phonon we took from memory), and holes, edges of d or f bands and compounds of Pb, Bi or Po weren't tested."}, "notes": ["Spin–orbit coupling is left out. Where an edge is made of the levels of Sb, other than s levels, it can change that carrier's mass severalfold, and the other values change with the mass.", "Masses are in electron masses, at the polar phonons' energy from each band edge, and α is the Fröhlich coupling. The model leaves out short-range forces, which can trap a carrier whatever its α.", "Here k is in the reciprocal vectors of the cell that is given."], "caution": "Some of these results are doubtful; see the notes after them.", "values": {"electron_frohlich_coupling": 0.333, "electron_polaron_binding_meV": 10, "electron_polaron_mass_m_e": 2.2, "hole_frohlich_coupling": null, "hole_polaron_binding_meV": null, "hole_polaron_mass_m_e": null, "mean_longitudinal_polar_phonon_meV": 30}, "structure": {"cell": {"a": 5.822, "b": 5.947, "c": 11.643}, "sites": [["Co", "8c", 0.0138, 0.166, 0.1155], ["Sb", "8c", 0.1195, 0.0499, 0.3201], ["S", "8c", 0.1319, 0.6883, 0.5652]], "relaxed_in": "r²SCAN", "starting_structure": "a measured one from the Crystallography Open Database"}, "ground_state": {"method": "r²SCAN", "program": "dft", "energy_above_hull_meV_per_atom": 0, "magnetic_order": "none"}, "notes_on_the_results": {"notes": ["ε∞ is 21.01 and ε₀ is 26.4, and 1/ε∞ − 1/ε₀, as a mean over directions, is 0.00974. The longitudinal polar modes that screen most lie between 24 and 43 meV.", "Electrons, at Γ: the conductivity mass is 2.0, and α uses ⟨√m⟩² = 2.7. Summed over the polar modes, α is 0.33, and with a mean phonon of 30 meV the length √(ħ/2mω) is 6.8 Å. The polaron is bound by 10.2 meV, and its mass is 2.2. With the band's anisotropy, the coupling adds to the polaron's mass, to first order, as α = 0.38 would in a round band. By direction and band, the masses run from about 1.4 to 5.2 or more, so one mass stands for them only roughly. Another valley at a point near k = (0.48, 0.4, 0), 0.12 eV further from the gap, is left out.", "Holes, at a point near k = (0, 0, 0.39): the conductivity mass is 1.7, and α uses ⟨√m⟩² = 2.3. Summed over the polar modes, α is 0.31, and with a mean phonon of 30 meV the length √(ħ/2mω) is 7.5 Å. The polaron is bound by 9.5 meV, and its mass is 1.8. With the band's anisotropy, the coupling adds to the polaron's mass, to first order, as α = 0.36 would in a round band. By direction and band, the masses run from about 1.2 to 6.4 or more, so one mass stands for them only roughly. The conductivity mass and the polaron's mass are unsure, since they depend on how the band is interpolated and averaged between the calculated directions. None of these numbers for the holes counts as a value, since in r²SCAN another valley at a point near k = (0, 0.27, 0.35), or a flat stretch of the band, lies within 0.05 eV of their edge, and the model leaves that out.", "Each band within 0.12 eV of an edge is calculated out to 0.4 Å⁻¹ from it, and interpolated smoothly between the calculated directions. The conductivity mass is from the carriers' mean squared speed in those bands, by Boltzmann's weights. Their kT is set to two fifths of the phonons' energy, so that a parabolic band's current would be carried at that energy.", "For the coupling and the range of masses, a band is taken as a parabola in each direction, which understates α and the polaron's mass where it flattens further out. Where it doesn't reach the phonons' energy, the parabola is fitted where it comes nearest to that, and is rough. In the coupling, a split-off band counts by its Boltzmann factor at 300 K, or is left out if it's over 0.04 eV away and flat in some direction. A polaron's mass is the conductivity mass times the factor that Feynman's whole solution gives for the ellipsoid that best fits its band.", "With so narrow a calculated gap, ε∞ and a light band's mass can be far off, and the polarons' values with them.", "The remaining notes are on the crystal's structure and ground state.", "Without spin–orbit coupling, a narrow gap in r²SCAN of a compound of Sb, Te, Hg or Tl can be too wide as well as too narrow."]}, "run_times": {"this_property": ["r²SCAN DFPT Γ-point phonons, permittivity and Born charges with their ground state (24 atoms, 100 k-points, further k-points of its own for the field's response): 5.2 min on 16 vCPUs (Intel Xeon).", "r²SCAN single point with band energies, 7 runs (24 atoms, 64 k-points): from 7 s (bands at 10 k-points) to 29 s (bands at 56 k-points) on 16 vCPUs, summing to 1.9 min.", "r²SCAN single point with band energies (24 atoms, 64 k-points, bands at 1 k-point): 51 s on 4 vCPUs (Intel Xeon).", "Together these used 1.9 vCPU-hours."]}}